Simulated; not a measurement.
{"formula": "CuBr", "space_group": "F-43m", "property": "the optical frequencies, with the atoms that move in each", "method": {"name": "lattice dynamics at Γ, starting from the crystal as relaxed in r²SCAN+D4", "program": "our DFT code", "run_in": "r²SCAN+D4", "as_run": ["Our DFT code calculated the vibrations at Γ from displacements in r²SCAN+D4, for the relaxed crystal."], "in_general": "The harmonic frequencies at the zone centre of the primitive cell are calculated in the ground state's own method and magnetic order, for a metal or an insulator. They leave out the longitudinal shift, anharmonicity and the rest of the zone, so they can't show that a crystal is stable. Against 15 or more crystals' measurements, r²SCAN's and HSE06's highest frequency was typically 2 or 3% off, more if soft. Our DFT code gives the force constants, or VASP the forces on displaced atoms, from which our own scripts take them. The scripts impose the crystal's symmetry and the acoustic sum rule, and find the modes."}, "notes": ["Our DFT code calculated the vibrations at Γ from displacements in r²SCAN+D4, for the relaxed crystal."], "values": {"lowest_optical_vibration_at_Γ_in_cm⁻¹": 139, "highest_vibration_at_Γ_without_the_longitudinal_shift_in_cm⁻¹": 139}, "structure": {"cell": {"a": 5.627}, "sites": [["Cu", "4a", 0, 0, 0], ["Br", "4c", 0.25, 0.25, 0.25]], "relaxed_in": "r²SCAN+D4", "starting_structure": "a measured one from the Crystallography Open Database"}, "notes_on_the_results": {"notes": ["Optical vibrations at Γ in cm⁻¹: 139 (×3). Its kinetic energy is 56% Cu and 44% Br. In a polar crystal these are the transverse frequencies.", "Each element's frequency in cm⁻¹, if one of its atoms moved in every primitive cell, all in step, with the other atoms held, as a root mean square over sites and directions: Cu 103 and Br 92. That leaves out the forces between an atom and its own copies, the nearest 4.0 Å away, so an atom that moved alone could be far faster. The root mean square of all the frequencies at Γ, with the three acoustic ones as zero, is 98 cm⁻¹."]}, "run_times": {"this_calculation": ["Our DFT code, r²SCAN+D4 finite-difference Γ-point phonons with their ground state (2 atoms, 8×8×8 k-mesh): 15 s on 4 vCPUs (Intel Xeon)."]}}